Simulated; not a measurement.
{"material": "K(110) on LiYF₄(101) (scheelite structure)", "family": "metal films on oxides and halides", "design": {"metal": "K(110)", "substrate": "LiYF4(101)"}, "interface": "K(110) on LiYF₄(101) (scheelite structure)", "metal_structure": "bcc", "model": "A clean film on a clean face, at 0 K. It is strained to a common cell with at least six of its atoms to a layer, and never to a smaller one or a multiple of that, even where the two lattices match, so it usually meets the face at many different sites. The work of adhesion is the work to part them, or twice the metal's surface energy if that is less. The contact angle follows from it by the Young–Dupré equation.", "method": "r²SCAN+rVV10 with PAW at 450 eV, in the DFT code. The learned potential PET-MAD searched for the face's reconstruction and the film's placing, and DFT relaxed the lowest that it found, with the ceramic's lower half held and the film's outer layers rigid. There is no dipole correction. Each material's crystal and surface energy, and an insulator's band edges, were calculated once beforehand, and aren't among this design's timed runs.", "check_against_measurements": {"summary": "The work of adhesion was compared with published wetting, mostly read at second hand (Harding 1970, Ogino 1973, Li 1992, Gladkikh 2015, and others). Nearly all is of liquid drops, whose works were divided by 0.78, the median ratio of the liquids' measured tensions to the calculated surface energies. On 46 pairs, changes were 0.73 J/m² off, against 0.84 for predicting none, but changes of substrate alone were no better than predicting none, and Fe, Co and Ni on silica came out about 1 J/m² too low. So the least change is supported only for a change of metal. A single contact angle, fitted to all pairs, does better, at 0.60. Pairs that reacted in the laboratory were left out, though some are allowed here, such as Ti on MgO. The angle was not scored, and the height and the barrier are unchecked. Three pairs that were found later, on Y₂O₃ and BaTiO₃, were missed by 0.4 to 0.6 J/m², and leave those figures nearly as they are. Only 16 of the listed crystals were compared, so the rest are unchecked, as are films of Sb, Bi and compounds.", "properties": {"work of adhesion": {"bar": "missed, with an error in a change of 0.73 J/m² where at most 0.45 was allowed, and 73% of signs right where 80% were needed", "least_change_taken_as_resolved": "0.8 J/m²"}}, "failed": {"a work of adhesion's change between two substrates": "an error in a change of 0.68 J/m², against a bar of 0.45 and 0.60 for predicting no change"}}, "caution": "Some of these results are doubtful; see the notes after them.", "work_of_adhesion_J_per_m2": 0.26, "work_to_part_J_per_m2": 0.33, "work_to_part_before_sides_relax_J_per_m2": 0.44, "work_to_part_by_PET_MAD_J_per_m2": 0.48, "given_back_as_sides_relax_J_per_m2": {"film": 0.05, "ceramic": 0.07}, "contact_angle_degrees": 0, "metal_surface_energy_J_per_m2": 0.13, "ceramic_surface_energy_mean_of_both_faces_J_per_m2": 0.81, "first_layer_above_highest_ceramic_atom_angstrom": 1.85, "first_layer_to_nearest_ceramic_atom": {"K–F": {"least_angstrom": 2.53, "mean_angstrom": 2.63, "film_atoms": 6, "film_atoms_near_the_least": 6, "near_means_within_angstrom": 0.35}, "K–Li": {"least_angstrom": 3.38, "mean_angstrom": 3.66, "film_atoms": 6, "film_atoms_near_the_least": 3, "near_means_within_angstrom": 0.35}, "K–Y": {"least_angstrom": 3.8, "mean_angstrom": 4.08, "film_atoms": 6, "film_atoms_near_the_least": 4, "near_means_within_angstrom": 0.35}}, "in_the_top_angstrom_of_a_cell_of_the_bare_face": "2 F and 1 Li", "area_angstrom2": 121.8, "film_principal_strains": [0.0547, -0.0315], "angle_as_laid_between_film_shortest_in_plane_bond_and_face_shortest_repeat_degrees": 57.0, "k_mesh": [5, 1, 1], "electron_barrier_with_HSE06_edges_eV": 1.81, "ceramic_HSE06_gap_on_its_mesh_eV": 10.41, "barrier_range_over_the_middle_atoms_eV": 0.51, "barrier_definition": "The bulk's HSE06 conduction edge, lined up on the electrostatic potential at the slab's middle atoms, less the slab's r²SCAN+rVV10 Fermi level. The range is the span of those atoms' line-ups. That span is between single sites of a thin, relaxed slab, and isn't the mean's error. In 173 test designs the innermost atoms alone moved the mean by at most about 0.25 eV.", "bulk_HSE06_and_r2SCAN_edges_seconds_on_16_CPUs": 134, "crystals": ["LiYF₄ is indexed in I41/a, with a = 5.135 Å, c = 10.692 Å, as DFT relaxed it. It started from the Crystallography Open Database's entry 2001129, which PET-MAD relaxed first."], "structure_relaxed_by_PET_MAD": {"cell_angstrom": [[2.04, 4.712, 0.0], [-21.77, 9.424, 0.0], [0.0, 0.0, 33.406]], "elements": ["F", "F", "F", "F", "Li", "Li", "Li", "Li", "F", "F", "F", "F", "F", "F", "F", "F", "F", "F", "F", "F", "Y", "Y", "Y", "Y", "Y", "Y", "Y", "Y", "F", "F", "F", "F", "F", "F", "F", "F", "F", "F", "F", "F", "Li", "Li", "Li", "Li", "F", "F", "F", "F", "F", "F", "F", "F", "Li", "Li", "Li", "Li", "F", "F", "F", "F", "F", "F", "F", "F", "F", "F", "F", "F", "Y", "Y", "Y", "Y", "Y", "Y", "Y", "Y", "F", "F", "F", "F", "F", "F", "F", "F", "F", "F", "F", "F", "Li", "Li", "Li", "Li", "F", "F", "F", "F", "K", "K", "K", "K", "K", "K", "K", "K", "K", "K", "K", "K", "K", "K", "K", "K", "K", "K", "K", "K", "K", "K", "K", "K"], "positions_angstrom": [[1.098, 3.417, 5.5], [-5.364, 3.417, 5.5], [-9.787, 8.129, 5.5], [-16.249, 8.129, 5.5], [-3.86, 4.173, 6.134], [-8.283, 8.885, 6.134], [-14.745, 8.885, 6.134], [-19.168, 13.597, 6.134], [-0.86, 5.033, 6.428], [-7.322, 5.033, 6.428], [-11.745, 9.745, 6.428], [-18.207, 9.745, 6.428], [-2.581, 2.977, 6.702], [-7.004, 7.689, 6.702], [-13.466, 7.689, 6.702], [-17.889, 12.4, 6.702], [-3.488, 5.803, 6.956], [-9.95, 5.803, 6.956], [-14.373, 10.515, 6.956], [-20.835, 10.515, 6.956], [-0.335, 3.004, 7.017], [-6.797, 3.004, 7.017], [-11.22, 7.716, 7.017], [-17.682, 7.716, 7.017], [-1.54, 6.232, 8.127], [-8.002, 6.232, 8.127], [-12.425, 10.944, 8.127], [-18.887, 10.944, 8.127], [-4.878, 3.411, 8.118], [-9.301, 8.123, 8.118], [-15.763, 8.123, 8.118], [-20.186, 12.835, 8.118], [-1.309, 1.492, 8.408], [-5.731, 6.204, 8.408], [-12.194, 6.204, 8.408], [-16.616, 10.916, 8.408], [-1.004, 4.167, 8.845], [-7.466, 4.167, 8.845], [-11.889, 8.879, 8.845], [-18.351, 8.879, 8.845], [-0.343, 0.148, 9.305], [-4.766, 4.86, 9.305], [-11.228, 4.86, 9.305], [-15.65, 9.572, 9.305], [-3.144, 5.722, 9.685], [-9.607, 5.722, 9.685], [-14.029, 10.433, 9.685], [-20.492, 10.433, 9.685], [-3.145, 2.535, 10.188], [-7.571, 7.242, 10.188], [-14.027, 7.241, 10.191], [-18.449, 11.955, 10.179], [-1.496, 3.343, 10.382], [-7.952, 3.315, 10.38], [-12.363, 8.027, 10.379], [-18.845, 8.049, 10.393], [1.184, 4.116, 10.967], [-5.286, 4.11, 10.986], [-9.736, 8.795, 10.972], [-16.157, 8.825, 10.985], [-0.565, 2.085, 11.42], [-4.996, 6.766, 11.461], [-11.478, 6.751, 11.447], [-15.876, 11.479, 11.444], [-1.466, 4.785, 11.74], [-7.918, 4.754, 11.72], [-12.382, 9.466, 11.737], [-18.813, 9.478, 11.741], [-4.777, 2.016, 11.62], [-9.196, 6.708, 11.639], [-15.662, 6.72, 11.615], [-20.067, 11.448, 11.636], [0.527, 5.268, 12.743], [-5.961, 5.212, 12.799], [-10.386, 9.919, 12.777], [-16.848, 9.943, 12.782], [-2.83, 2.398, 12.952], [-7.274, 7.038, 12.939], [-13.766, 7.041, 12.977], [-18.148, 11.787, 12.921], [-3.698, 5.309, 13.174], [-10.181, 5.228, 13.088], [-14.592, 10.029, 13.201], [-21.057, 10.008, 13.124], [1.012, 3.246, 13.435], [-5.342, 3.208, 13.45], [-9.892, 7.89, 13.443], [-16.274, 7.925, 13.433], [-2.32, 4.107, 13.341], [-8.823, 4.031, 13.293], [-13.266, 8.753, 13.305], [-19.721, 8.777, 13.375], [-0.951, 4.829, 14.377], [-7.438, 4.616, 14.339], [-11.898, 9.406, 14.362], [-18.303, 9.425, 14.361], [-13.271, 11.327, 15.642], [-8.772, 12.424, 16.185], [-21.326, 12.953, 16.296], [-16.632, 14.192, 16.93], [-28.007, 17.971, 16.745], [-23.858, 16.361, 15.71], [-12.404, 13.361, 19.701], [-9.756, 9.503, 20.183], [-19.977, 15.675, 20.268], [-17.258, 12.012, 20.616], [-26.998, 19.562, 20.577], [-24.701, 14.709, 19.716], [-13.618, 10.681, 24.157], [-8.969, 11.466, 24.157], [-20.874, 13.822, 24.157], [-16.226, 14.607, 24.157], [-28.131, 16.963, 24.157], [-23.482, 17.749, 24.157], [-12.598, 13.037, 27.906], [-9.989, 9.11, 27.906], [-19.854, 16.178, 27.906], [-17.246, 12.251, 27.906], [-27.111, 19.319, 27.906], [-24.502, 15.393, 27.906]]}, "structure_relaxed_by_DFT": {"cell_angstrom": [[2.04, 4.712, 0.0], [-21.77, 9.424, 0.0], [0.0, 0.0, 33.406]], "elements": ["F", "F", "F", "F", "Li", "Li", "Li", "Li", "F", "F", "F", "F", "F", "F", "F", "F", "F", "F", "F", "F", "Y", "Y", "Y", "Y", "Y", "Y", "Y", "Y", "F", "F", "F", "F", "F", "F", "F", "F", "F", "F", "F", "F", "Li", "Li", "Li", "Li", "F", "F", "F", "F", "F", "F", "F", "F", "Li", "Li", "Li", "Li", "F", "F", "F", "F", "F", "F", "F", "F", "F", "F", "F", "F", "Y", "Y", "Y", "Y", "Y", "Y", "Y", "Y", "F", "F", "F", "F", "F", "F", "F", "F", "F", "F", "F", "F", "Li", "Li", "Li", "Li", "F", "F", "F", "F", "K", "K", "K", "K", "K", "K", "K", "K", "K", "K", "K", "K", "K", "K", "K", "K", "K", "K", "K", "K", "K", "K", "K", "K"], "positions_angstrom": [[1.098, 3.417, 5.5], [-5.364, 3.417, 5.5], [-9.787, 8.129, 5.5], [-16.249, 8.129, 5.5], [-3.86, 4.173, 6.134], [-8.283, 8.885, 6.134], [-14.745, 8.885, 6.134], [-19.168, 13.597, 6.134], [-0.86, 5.033, 6.428], [-7.322, 5.033, 6.428], [-11.745, 9.745, 6.428], [-18.207, 9.745, 6.428], [-2.581, 2.977, 6.702], [-7.004, 7.689, 6.702], [-13.466, 7.689, 6.702], [-17.889, 12.4, 6.702], [-3.488, 5.803, 6.956], [-9.95, 5.803, 6.956], [-14.373, 10.515, 6.956], [-20.835, 10.515, 6.956], [-0.335, 3.004, 7.017], [-6.797, 3.004, 7.017], [-11.22, 7.716, 7.017], [-17.682, 7.716, 7.017], [-1.54, 6.232, 8.127], [-8.002, 6.232, 8.127], [-12.425, 10.944, 8.127], [-18.887, 10.944, 8.127], [-4.878, 3.411, 8.118], [-9.301, 8.123, 8.118], [-15.763, 8.123, 8.118], [-20.186, 12.835, 8.118], [-1.309, 1.492, 8.408], [-5.731, 6.204, 8.408], [-12.194, 6.204, 8.408], [-16.616, 10.916, 8.408], [-1.004, 4.167, 8.845], [-7.466, 4.167, 8.845], [-11.889, 8.879, 8.845], [-18.351, 8.879, 8.845], [-0.343, 0.148, 9.305], [-4.766, 4.86, 9.305], [-11.228, 4.86, 9.305], [-15.65, 9.572, 9.305], [-3.144, 5.722, 9.685], [-9.607, 5.722, 9.685], [-14.029, 10.433, 9.685], [-20.492, 10.433, 9.685], [-3.151, 2.56, 10.093], [-7.573, 7.273, 10.091], [-14.035, 7.264, 10.096], [-18.457, 11.992, 10.085], [-1.498, 3.384, 10.453], [-7.968, 3.379, 10.472], [-12.38, 8.083, 10.45], [-18.863, 8.11, 10.485], [1.178, 4.122, 10.939], [-5.26, 4.136, 10.978], [-9.725, 8.815, 10.934], [-16.129, 8.846, 10.97], [-0.574, 2.089, 11.388], [-4.997, 6.783, 11.424], [-11.479, 6.773, 11.388], [-15.876, 11.496, 11.401], [-1.436, 4.824, 11.698], [-7.868, 4.82, 11.703], [-12.345, 9.516, 11.702], [-18.736, 9.558, 11.698], [-4.774, 2.051, 11.621], [-9.186, 6.754, 11.634], [-15.663, 6.759, 11.619], [-20.051, 11.48, 11.639], [0.546, 5.309, 12.811], [-5.932, 5.276, 12.885], [-10.364, 9.991, 12.824], [-16.818, 10.002, 12.856], [-2.876, 2.417, 12.814], [-7.282, 7.109, 12.812], [-13.774, 7.101, 12.825], [-18.142, 11.864, 12.801], [-3.653, 5.292, 13.059], [-10.154, 5.226, 12.937], [-14.542, 10.015, 13.081], [-21.018, 9.963, 12.95], [1.022, 3.247, 13.39], [-5.368, 3.219, 13.411], [-9.888, 7.925, 13.382], [-16.284, 7.939, 13.396], [-2.326, 4.066, 13.352], [-8.848, 4.057, 13.387], [-13.239, 8.751, 13.352], [-19.76, 8.777, 13.54], [-0.993, 4.814, 14.308], [-7.459, 4.707, 14.306], [-11.896, 9.47, 14.316], [-18.325, 9.526, 14.319], [-13.429, 11.227, 15.643], [-8.57, 12.553, 16.069], [-21.38, 12.794, 16.076], [-16.237, 14.417, 16.846], [-27.515, 18.262, 16.776], [-24.064, 16.137, 15.618], [-12.459, 13.227, 19.787], [-9.807, 9.458, 20.011], [-20.072, 15.715, 20.001], [-17.265, 12.124, 20.432], [-27.062, 19.678, 20.527], [-24.747, 14.949, 19.81], [-13.62, 10.675, 24.089], [-8.972, 11.46, 24.089], [-20.877, 13.816, 24.089], [-16.228, 14.601, 24.089], [-28.133, 16.957, 24.089], [-23.485, 17.742, 24.089], [-12.6, 13.031, 27.838], [-9.992, 9.104, 27.838], [-19.857, 16.172, 27.838], [-17.248, 12.245, 27.838], [-27.113, 19.313, 27.838], [-24.505, 15.387, 27.838]]}, "work_of_adhesion_is_capped": "The calculated work to part is larger than the metal's own work of cohesion, so the work of adhesion is the latter. The work to part is the interface's, and a margin of under about 0.1 J/m² doesn't settle which would break first.", "notes_on_the_results": {"warnings": ["The first layer's atoms have moved sideways against one another by 1.2 Å in rms, so that layer has turned or rearranged under the rest of the film, and the results are for that structure. In PET-MAD this placing takes 0.48 J/m² to part, against a median of 0.45 for all 16."]}, "run_times": ["search of a film's placings with PET-MAD (120 atoms): 92 s on 16 vCPUs (AMD EPYC).", "r²SCAN+rVV10 relaxation of a slab, 5 runs (24 to 120 atoms): 19 to 675 s each on 16 vCPUs (AMD EPYC, Intel Xeon).", "r²SCAN+rVV10 levels of a slab (120 atoms): 56 s on 16 vCPUs (AMD EPYC)."]}